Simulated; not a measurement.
{"film": "amorphous In–Ga oxide (In:Ga = 3:1)", "defect": "one added H", "series": "Added H atoms in amorphous In–Ga oxide (In:Ga = 3:1), from site to site", "method": "Plane-wave PAW DFT in our DFT code, at the one k-point (¼, ¼, ¼) and at the film's own fixed lattice. r²SCAN found the structures, with the middle of a smooth cutoff at 330 eV in the searches and then at 540 eV. HSE06, DD-PBE0 and HISS are single points at those structures, at 510 eV. DD-PBE0 has 1/ε∞ = 0.255 of exact exchange, by the film's calculated ε∞, and HISS is a double range-separated hybrid. An even number of electrons was relaxed without spin, and then tested for a lower magnetic state in r²SCAN, but in the hybrids only at saddles with a narrow gap. \"HSE06, relaxed\" is no single point, but has each structure converged again in HSE06. At each charge DFT relaxed starting structures about the site, and for a full shell that stayed there a learned potential proposed more. The lowest form at the site was taken, which needn't be the lowest in the cell. Where hops were searched, it then settled, step by step, into any lower minimum that it reaches with its electrons kept, either over less than 0.2 eV or, if that minimum is no hop away, by a way no higher than its lowest hop. Values are for the settled form unless they say otherwise. H was searched throughout one sphere, of radius 3.5 Å about an O, so its forms lie at different places. At +1 it's a hydroxyl. At −1 it was searched as H⁻ on metal, and separately as a hydroxyl beside two electrons that metals trap within 4.2 Å of the H, and a level takes the lower of those in each method unless it says otherwise. That second search mostly began by drawing two metals together as the O between them made way. It had no learned potential, hops or settling, so how fast its form arises is unknown, and charge 0 wasn't started from it. A hop moves an O or H by over 1.5 Å to another site, or changes what an H is bonded to. It keeps any trapped electrons at every minimum and saddle on its way, and in r²SCAN has a barrier back of at least 0.15 eV. Its barrier is r²SCAN's highest saddle over the start, with no zero-point energy or correction for images. Where it has several, those within 0.1 eV of that one were tested too, and some lower ones, as where its prefactor is large. Its rate adds the waiting time over any of them that lengthens the wait by a quarter or more in some method. An untested one may still be the slowest. A rate is along that one way, and counts no time in any minimum but the start. A hop's end may fall further. A single hop may be undone, so these aren't the activation energies of diffusion. Climbing-image nudged elastic bands (NEBs) ran towards the likeliest neighbouring minima. A saddle was sought at each hump, and any that converged was relaxed down both sides, until saddles, or NEBs with no hump, joined the two ends, or a few rounds had run. The lowest hops found are given, with each sort of end in turn. Rates are from harmonic transition-state theory with quantum modes and no thermal expansion, times Skodje and Truhlar's tunnelling factor for a parabolic barrier. A prefactor is one saddle's rate divided by exp(−barrier/kT), so it includes the zero-point energy, which the barrier leaves out. Every method's rate has r²SCAN's prefactor, in which any other mode within 15 cm⁻¹ of zero counts as 15. The modes are the whole cell's, at the lower cutoff. Structures and charges are r²SCAN's. In, Ga and Zn count as bonded to O within 2.65, 2.35 and 2.5 Å, and to H within 2.45, 2.2 and 2.25. A bond to O is broken or made if it passes that by 0.15 Å on both sides. Coordinates are in Å from the O, the vacant site, the H or the middle of two H.", "film's_making": "The film is modelled by 8 cubic, periodic and stoichiometric cells of 180 atoms, with no surface and no hydrogen of their own. A learned potential cooled each from a melt, at 10 K/ps from 1,900 to 700 K, at no pressure. r²SCAN relaxed the cells to zero pressure, though a cube keeps a shear stress of about 1 GPa, and aged them: it put a vacancy (neutral, and +2) or a proton at each O, or a hydride beside each metal atom, relaxed, undid that and relaxed again, and kept any form that was over 0.04 eV lower with no O–O or metal–metal bond. A wider search can still find lower ones. A sputtered or ALD film isn't made so, and its structure may differ.", "known_errors": "At 34 sites r²SCAN's search was repeated with twice the effort and another seed. Of their 50 lowest barriers, 37 stayed within 0.05 eV. The rest moved by a median of 24%, and three several-fold, mostly as the defect began in another form. At the full cutoff and with opposite finite differences, 12 hops' r²SCAN prefactors moved by 0.08 of a decade (root mean square; 20%), but the harmonic approximation itself wasn't tested. Converged again in cells eight times as large, in r²SCAN at the lower cutoff, 61 barriers moved by 0.10 eV (root mean square; 12% of their mean), and most where the defect rearranges the film widely. Nine more had saddles whose filled level lay over r²SCAN's conduction edge or within 0.3 eV of it, and at least four of those ionised. Even with their electrons kept at the defect, the nine fell by 25% on average (17% in HSE06 at those structures), and two by over 75%. At the same structures, 31 r²SCAN barriers differed in VASP by 0.05 eV (root mean square; 6%). Against the RPA at the same structures, 36 barriers of defects with H were on average 12% lower in r²SCAN, and 7 to 8% in HSE06 and DD-PBE0, while HISS's scattered by 12%. For 24 of bare vacancies, the root mean square difference was 5% in HSE06 and DD-PBE0, 10% in r²SCAN and 14% in HISS. ", "lab_check": "We found no measurement of single hops in a film, or of H⁻'s, so only H⁺'s long-range diffusion was tested. For H⁺ in crystalline In₂O₃, HSE06's diffusivity at 450 °C was 6 times the measured one, within our bar of 30 times, but its activation energy was 44% (0.21 eV) too high, which misses our bar of 25%. In amorphous InGaZnO₄, HSE06's diffusivity (a geometric mean of eight cells) was off from four measured ones by a factor of 12 (from the logarithms' root mean square), within the bar of 30, being about 12 times too low at 100 °C and 19 times too high at 400. Its activation energy was 54% (0.44 eV) over the slope through those four, which misses the bar of 25%, and the other methods' were 46 to 68% over. The search was widened after the first comparison, in which HSE06 had a factor of 14 and 61%. The four are from one study, by way of a later paper's figure, of films rich in H whose ratio we took to be 1:1:1, and don't lie on one line: deuterium's slope up to 200 °C is 0.89 eV, and H's from 300 °C is 1.29. In crystalline ZnO, where we set no bar as measured slopes disagree, HSE06's diffusivity at 300 °C was about 85 times two measured ones, which traps may lower. Models of films' anneals and transistors' drift that were built on like calculations have missed their tests against measurements.", "cell": {"atoms": "In54 Ga18 O108", "side_Å": 13.26, "film's_density_g/cm³": 6.51}, "site": "cell 4, site 170, an O that was chosen at random, apart from its cell's others", "charges": [{"charge": "+1", "start": {"hydrogen_is": "a hydroxyl", "hydrogen": [{"nearest_O_Å": 0.979, "next_O_Å": 1.98, "between_those_O_Å": 2.95, "nearest_O's_metals": "In at 2.16 Å (5 O), In at 2.36 Å (7 O), In at 2.47 Å (6 O)", "Bader_charge_e": 0.6}]}, "search": "18 relaxations at neighbouring places, 55 NEBs and 64 saddles", "hops": [{"hop": "the proton moves to another O", "saddles_on_the_way": 1, "H_moves_Å": [2.25], "film's_change": {"furthest_move": "O by 0.24 Å"}, "saddle": {"its_unstable_mode_moves_most": "H", "hydrogen": [{"nearest_O_Å": 1.196, "next_O_Å": 1.27, "between_those_O_Å": 2.39, "nearest_O's_metals": "In at 2.12 Å (6 O), In at 2.16 Å (5 O), In at 2.18 Å (7 O)", "Bader_charge_e": 0.62}], "atoms_within_3.5_Å_of_the_moving_H_xyz": "H 0.00 0.00 0.00; O 0.13 -0.38 -1.13; O -0.32 -0.20 1.22; In -0.87 -2.04 -0.12; O -0.87 2.32 -0.59; In -1.40 0.69 -2.12; In 1.74 -0.96 1.78; O -2.60 -0.65 -0.91; O 2.73 -0.84 -0.29; In 1.66 -1.50 -2.15; O 0.64 -2.76 1.29; O 2.03 2.48 -0.15; In -1.43 0.35 2.95; In -0.17 3.22 1.15; O 2.43 0.94 2.22; O 0.84 -3.12 -1.24", "imaginary_wavenumber_cm⁻¹": 1102}, "end": {"hydrogen_is": "a hydroxyl", "hydrogen": [{"nearest_O_Å": 0.979, "next_O_Å": 1.89, "between_those_O_Å": 2.72, "nearest_O's_metals": "In at 2.19 Å (5 O), In at 2.19 Å (6 O), In at 2.21 Å (7 O)", "Bader_charge_e": 0.61}]}, "end_over_the_start_eV": {"r²SCAN": 0.33, "HSE06": 0.33, "DD-PBE0": 0.33, "HISS": 0.34, "HSE06, relaxed": 0.31}, "barrier_eV": {"r²SCAN": 0.74, "HSE06": 0.73, "DD-PBE0": 0.74, "HISS": 0.78, "HSE06, relaxed": 0.73}, "barrier's_range_across_methods": {"eV": 0.05, "percent_of_their_mean": 7}, "zero-point_change_eV": -0.11, "rates": {"100 °C": {"prefactor_THz": 190.0, "log10_of_the_rate_per_second": {"r²SCAN": 4.2, "HSE06": 4.4, "DD-PBE0": 4.3, "HISS": 3.8, "HSE06, relaxed": 4.5}, "range_in_decades": 0.7, "H's_rate_over_D's": 5.8}, "250 °C": {"prefactor_THz": 47.0, "log10_of_the_rate_per_second": {"r²SCAN": 6.5, "HSE06": 6.6, "DD-PBE0": 6.6, "HISS": 6.2, "HSE06, relaxed": 6.7}, "range_in_decades": 0.5, "H's_rate_over_D's": 3.3}, "400 °C": {"prefactor_THz": 24.0, "log10_of_the_rate_per_second": {"r²SCAN": 7.8, "HSE06": 7.9, "DD-PBE0": 7.9, "HISS": 7.5, "HSE06, relaxed": 7.9}, "range_in_decades": 0.4, "H's_rate_over_D's": 2.5}}}, {"hop": "the proton moves to another O", "saddles_on_the_way": 2, "at_the_highest": "a rearrangement on the way", "H_moves_Å": [3.01], "film's_change": {"furthest_move": "In by 1.61 Å", "move_over_0.5_Å": "4 In and 6 O", "bonds_broken": "6 In–O and 4 Ga–O", "bonds_made": "7 In–O and 1 Ga–O"}, "saddle": {"its_unstable_mode_moves_most": "In", "hydrogen": [{"nearest_O_Å": 0.98, "next_O_Å": 1.94, "between_those_O_Å": 2.85, "nearest_O's_metals": "In at 2.19 Å (6 O), In at 2.38 Å (5 O)", "Bader_charge_e": 0.57}], "atoms_within_3.5_Å_of_the_moving_H_xyz": "H 0.00 0.00 0.00; O -0.71 0.34 -0.58; O 0.72 -1.16 1.38; In -2.01 0.69 1.15; In 2.09 -1.28 -0.51; O 2.52 0.76 -0.27; O 0.41 -2.51 -0.93; In -0.21 2.64 -0.96; In -0.65 -2.63 0.89; O -0.60 0.83 2.75; In -1.07 -1.73 -2.23; O -1.22 2.68 0.87; O -2.35 -1.40 1.52; Ga 1.01 -0.41 3.07"}, "end": {"hydrogen_is": "a hydroxyl", "hydrogen": [{"nearest_O_Å": 0.98, "next_O_Å": 2.04, "between_those_O_Å": 2.88, "nearest_O's_metals": "Ga at 1.93 Å (5 O), In at 2.14 Å (5 O)", "Bader_charge_e": 0.59}]}, "end_over_the_start_eV": {"r²SCAN": 0.27, "HSE06": 0.35, "DD-PBE0": 0.35, "HISS": 0.43, "HSE06, relaxed": 0.37}, "barrier_eV": {"r²SCAN": 0.84, "HSE06": 0.8, "DD-PBE0": 0.8, "HISS": 0.8, "HSE06, relaxed": 0.8}, "barrier's_range_across_methods": {"eV": 0.05, "percent_of_their_mean": 6}, "notes": ["It has no rates, as the start or the saddle has another imaginary mode, or the saddle none."]}, {"hop": "the proton moves to another O", "saddles_on_the_way": 3, "H_moves_Å": [2.0], "film's_change": {"furthest_move": "In by 1.51 Å", "move_over_0.5_Å": "1 In and 2 O", "bonds_broken": "2 In–O and 1 Ga–O", "bonds_made": "2 In–O and 1 Ga–O"}, "saddle": {"its_unstable_mode_moves_most": "H", "hydrogen": [{"nearest_O_Å": 1.204, "next_O_Å": 1.3, "between_those_O_Å": 2.45, "nearest_O's_metals": "In at 2.21 Å (6 O), In at 2.28 Å (6 O), In at 2.35 Å (6 O), In at 2.48 Å (6 O)", "Bader_charge_e": 0.59}], "atoms_within_3.5_Å_of_the_moving_H_xyz": "H 0.00 0.00 0.00; O 0.17 1.00 -0.65; O 0.27 -0.91 0.88; In 1.57 0.94 1.06; In -0.33 -0.52 -2.55; O -1.61 -1.69 -1.22; O 1.14 -1.81 -1.82; In 0.12 -2.86 -0.37; In -2.87 -0.79 0.13; In -0.59 -0.65 2.85; O 0.21 1.38 2.64; O -2.77 1.37 -0.30; In -1.29 2.65 -1.23; O -2.49 -0.18 2.10; O 3.08 1.30 -0.42; In 1.79 2.15 -1.91", "imaginary_wavenumber_cm⁻¹": 1180}, "end": {"hydrogen_is": "a hydroxyl", "hydrogen": [{"nearest_O_Å": 0.974, "next_O_Å": 1.99, "between_those_O_Å": 2.77, "nearest_O's_metals": "In at 2.19 Å (6 O), In at 2.33 Å (6 O), In at 2.48 Å (6 O), In at 2.52 Å (6 O)", "Bader_charge_e": 0.59}]}, "end_over_the_start_eV": {"r²SCAN": 0.77, "HSE06": 0.88, "DD-PBE0": 0.88, "HISS": 0.98, "HSE06, relaxed": 0.87}, "barrier_eV": {"r²SCAN": 1.2, "HSE06": 1.35, "DD-PBE0": 1.36, "HISS": 1.55, "HSE06, relaxed": 1.35}, "barrier's_range_across_methods": {"eV": 0.35, "percent_of_their_mean": 26}, "zero-point_change_eV": -0.18, "rates": {"100 °C": {"prefactor_THz": 9600.0, "log10_of_the_rate_per_second": {"r²SCAN": -0.2, "HSE06": -2.2, "DD-PBE0": -2.4, "HISS": -4.9, "HSE06, relaxed": -2.2}, "range_in_decades": 4.7, "H's_rate_over_D's": 6.3}, "250 °C": {"prefactor_THz": 1700.0, "log10_of_the_rate_per_second": {"r²SCAN": 3.7, "HSE06": 2.2, "DD-PBE0": 2.1, "HISS": 0.3, "HSE06, relaxed": 2.2}, "range_in_decades": 3.4, "H's_rate_over_D's": 3.4}, "400 °C": {"prefactor_THz": 740.0, "log10_of_the_rate_per_second": {"r²SCAN": 5.9, "HSE06": 4.8, "DD-PBE0": 4.7, "HISS": 3.3, "HSE06, relaxed": 4.8}, "range_in_decades": 2.6, "H's_rate_over_D's": 2.6}}}]}, {"charge": "−1", "start": {"hydrogen_is": "H on metal", "hydrogen": [{"nearest_O_Å": 2.205, "its_metals": "In at 1.77 Å (5 O), In at 2.18 Å (5 O)", "Bader_charge_e": -0.42}]}, "search": "22 relaxations at neighbouring places, 12 NEBs and 18 saddles", "ionising": "It can give electrons to the conduction band, as it becomes a hydroxyl. In r²SCAN the lowest such way found has its top 0.61 eV over the start. That is only an upper bound, and has no rate, since the band lies well over its true edge at this k-point. That way is lower than any hop that was found at this charge, so in r²SCAN it would probably ionise first.", "hops": [{"hop": "H moves among the metals", "saddles_on_the_way": 2, "H_moves_Å": [2.75], "film's_change": {"furthest_move": "O by 1.16 Å", "move_over_0.5_Å": "2 O, 1 Ga and 1 In", "bonds_broken": "3 In–O and 1 Ga–O", "bonds_made": "1 In–O"}, "saddle": {"its_unstable_mode_moves_most": "H", "hydrogen": [{"nearest_O_Å": 2.207, "its_metals": "In at 1.80 Å (6 O)", "Bader_charge_e": -0.41}], "atoms_within_3.5_Å_of_the_moving_H_xyz": "H 0.00 0.00 0.00; In -1.38 0.80 0.83; O 2.19 -0.14 0.27; O -2.24 -0.64 -0.67; In 0.42 1.70 -1.79; In 1.28 -1.38 1.77; O 0.65 -0.26 -2.54; O -0.09 -0.05 2.65; O -0.29 2.65 -0.07; In 1.90 -1.62 -1.20; In -1.20 -1.27 -2.38; O 0.00 -2.73 -1.25; O -1.79 1.79 -2.39", "imaginary_wavenumber_cm⁻¹": 195}, "end": {"hydrogen_is": "H on metal", "hydrogen": [{"nearest_O_Å": 2.281, "its_metals": "In at 1.81 Å (5 O), In at 1.93 Å (5 O)", "Bader_charge_e": -0.42}]}, "end_over_the_start_eV": {"r²SCAN": 0.34, "HSE06": 0.23, "DD-PBE0": 0.23, "HISS": 0.05, "HSE06, relaxed": 0.24}, "barrier_eV": {"r²SCAN": 0.63, "HSE06": 0.65, "DD-PBE0": 0.65, "HISS": 0.68, "HSE06, relaxed": 0.65}, "barrier's_range_across_methods": {"eV": 0.05, "percent_of_their_mean": 7}, "zero-point_change_eV": -0.03, "rates": {"100 °C": {"prefactor_THz": 2.6, "log10_of_the_rate_per_second": {"r²SCAN": 3.9, "HSE06": 3.6, "DD-PBE0": 3.6, "HISS": 3.3, "HSE06, relaxed": 3.6}, "range_in_decades": 0.7, "H's_rate_over_D's": 1.4}, "250 °C": {"prefactor_THz": 2.2, "log10_of_the_rate_per_second": {"r²SCAN": 6.3, "HSE06": 6.0, "DD-PBE0": 6.0, "HISS": 5.8, "HSE06, relaxed": 6.1}, "range_in_decades": 0.5, "H's_rate_over_D's": 1.3}, "400 °C": {"prefactor_THz": 2.0, "log10_of_the_rate_per_second": {"r²SCAN": 7.6, "HSE06": 7.4, "DD-PBE0": 7.4, "HISS": 7.2, "HSE06, relaxed": 7.4}, "range_in_decades": 0.4, "H's_rate_over_D's": 1.2}}}, {"hop": "H moves among the metals", "saddles_on_the_way": 1, "H_moves_Å": [4.05], "film's_change": {"furthest_move": "In by 0.45 Å", "bonds_made": "1 In–O"}, "saddle": {"its_unstable_mode_moves_most": "H", "hydrogen": [{"nearest_O_Å": 2.095, "its_metals": "In at 1.73 Å (5 O), In at 2.25 Å (5 O)", "Bader_charge_e": -0.36}], "atoms_within_3.5_Å_of_the_moving_H_xyz": "H 0.00 0.00 0.00; In -0.42 1.07 -1.29; O 0.99 -0.20 1.83; In -0.76 1.13 1.80; O -0.73 -2.42 0.11; In 2.48 -0.60 0.46; O -0.45 2.59 0.25; O -2.33 -0.28 -1.23; O 1.69 -1.74 -1.27; In 0.07 -2.10 2.03; In -2.57 -1.46 0.51; O -1.64 -0.73 2.44; O -0.25 -0.24 -3.02; O 1.16 1.94 -2.50; Ga 1.43 -1.01 -2.95; Ga 0.61 -3.31 -0.92", "imaginary_wavenumber_cm⁻¹": 217}, "end": {"hydrogen_is": "H on metal", "hydrogen": [{"nearest_O_Å": 2.253, "its_metals": "In at 1.87 Å (6 O), Ga at 1.90 Å (5 O), In at 1.95 Å (5 O)", "Bader_charge_e": -0.5}]}, "end_over_the_start_eV": {"r²SCAN": 0.38, "HSE06": 0.42, "DD-PBE0": 0.43, "HISS": 0.5, "HSE06, relaxed": 0.41}, "barrier_eV": {"r²SCAN": 0.97, "HSE06": 0.96, "DD-PBE0": 0.97, "HISS": 1.03, "HSE06, relaxed": 0.96}, "barrier's_range_across_methods": {"eV": 0.07, "percent_of_their_mean": 7}, "zero-point_change_eV": -0.03, "rates": {"100 °C": {"prefactor_THz": 8.3, "log10_of_the_rate_per_second": {"r²SCAN": -0.2, "HSE06": -0.1, "DD-PBE0": -0.1, "HISS": -1.0, "HSE06, relaxed": 0.0}, "range_in_decades": 1.0, "H's_rate_over_D's": 1.4}, "250 °C": {"prefactor_THz": 7.6, "log10_of_the_rate_per_second": {"r²SCAN": 3.5, "HSE06": 3.6, "DD-PBE0": 3.6, "HISS": 3.0, "HSE06, relaxed": 3.7}, "range_in_decades": 0.7, "H's_rate_over_D's": 1.3}, "400 °C": {"prefactor_THz": 7.3, "log10_of_the_rate_per_second": {"r²SCAN": 5.6, "HSE06": 5.7, "DD-PBE0": 5.6, "HISS": 5.2, "HSE06, relaxed": 5.7}, "range_in_decades": 0.5, "H's_rate_over_D's": 1.3}}}]}], "note_on_the_runs": "A run of rough relaxations has up to four, with the time of all and the steps of the longest.", "run_times": ["rough r²SCAN relaxations of a search, in our DFT code, 6 runs (181 atoms): 595 to 1,376 s each on 4 vCPUs (AMD EPYC, Intel Xeon).", "rough r²SCAN bands, with their saddles and descents, in our DFT code, 67 runs (181 atoms): 213 to 4,242 s each on 8 vCPUs (AMD EPYC, AMD EPYC 9755, Intel Xeon).", "r²SCAN saddle search and single point, in our DFT code, 6 runs (181 atoms): 192 to 459 s each on 8 vCPUs (AMD EPYC, AMD EPYC 9755).", "single points in HSE06, DD-PBE0, HISS, with the search for lower states, in our DFT code, 6 runs (181 atoms): 40 to 43 s each on one H100.", "HSE06 saddle search and single point, in our DFT code, 3 runs (181 atoms): 33 to 35 s each on one H100.", "r²SCAN relaxation and single point, in our DFT code, 5 runs (181 atoms): 192 to 355 s each on 8 vCPUs (AMD EPYC, AMD EPYC 9755).", "HSE06 relaxation and single point, in our DFT code, 3 runs (181 atoms): 24 to 25 s each on one H100.", "the whole cell's rough r²SCAN force constants, by finite differences, in our DFT code, 4 runs (181 atoms): 216 to 241 s each on one H100.", "rough r²SCAN relaxations of a search, in our DFT code, 5 runs (181 atoms): 470 to 623 s each on 8 vCPUs (AMD EPYC).", "single points in HSE06, DD-PBE0, HISS, with the search for lower states, in our DFT code, 4 runs (181 atoms): 40 to 61 s each on one H200.", "HSE06 saddle search and single point, in our DFT code, 2 runs (181 atoms): 29 to 30 s each on one H200.", "HSE06 relaxation and single point, in our DFT code, 2 runs (181 atoms): 21 to 22 s each on one H200.", "the whole cell's rough r²SCAN force constants, by finite differences, in our DFT code, 3 runs (181 atoms): 208 to 241 s each on one H200."]}